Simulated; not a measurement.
{"formula": "Cu2InGa3", "space_group": "P-4m2", "property": "orbital make-up of the electronic states", "method": {"name": "r²SCAN, with Löwdin's projections of the states", "program": "our DFT code", "known_error": "In our tests on 61 crystals, our DFT code and VASP agreed within 0.05 eV on a centre and 1 point on a share nine times in ten, but another choice of orbitals often changes a share by 10 to 60% of itself, and typically moves a centre by 0.1 eV, or by 0.3 for an early metal's d and 0.7 for a metal's p."}, "notes": ["Our DFT code projects the states on free atoms' orbitals, made orthogonal by Löwdin's method, and our own script averages over energy, so counts and shares are approximate.", "A shell's centre is the mean energy of the middle 80% of its filled states, over all its element's atoms, and its marks are the means around their 10% and 90% points. Its count includes its share of the bonds, so a formally empty shell has one too.", "Energies are from the Fermi level, and states are counted down to −12 eV, or −17 for In 5s, In 5p, Ga 4s and Ga 4p. A shell may have gaps between its marks, so its centre is a mean and needn't be a level. Weight in a distant band can pull a mark far out, and the centre too.", "Densities of states are of both spins, and are converged to about 5%, except beside narrow peaks and in dips. Those at the Fermi level are averaged over about 0.1 eV, so beside a steep edge they take in its tail.", "The rest of the states lies in shells that aren't named, such as most elements' outer s, or in no orbital, as between the atoms. Most metals' empty p shells aren't projected on, so their neighbours' counts and shares take in part of that weight.", "These states are calculated without spin–orbit coupling, which would split In 5p."], "structure": {"cell": {"a": 4.172, "c": 5.909}, "sites": [["Cu", "2g", 0, 0.5, 0.2668], ["In", "1a", 0, 0, 0], ["Ga", "1b", 0.5, 0.5, 0], ["Ga", "1c", 0.5, 0.5, 0.5], ["Ga", "1d", 0, 0, 0.5]], "relaxed_in": "r²SCAN", "starting_structure": "a calculated one from the Open Quantum Materials Database"}, "values": {"filled_shells": {"Cu 3d": {"electrons_per_atom": 9.7, "centre_eV": -3.85, "lower_mark_eV": -4.7, "upper_mark_eV": -3.0}, "In 5s": {"electrons_per_atom": 1.1, "centre_eV": -5.97, "lower_mark_eV": -9.5, "upper_mark_eV": -1.6}, "In 5p": {"electrons_per_atom": 2.1, "centre_eV": -3.94, "lower_mark_eV": -8.6, "upper_mark_eV": -0.7}, "Ga 4s": {"electrons_per_atom": 1.2, "centre_eV": -6.27, "lower_mark_eV": -9.6, "upper_mark_eV": -1.5}, "Ga 4p": {"electrons_per_atom": 2.2, "centre_eV": -3.61, "lower_mark_eV": -8.2, "upper_mark_eV": -0.7}}, "states_at_the_fermi_level_per_eV_per_atom": 0.29, "mean_states_per_eV_per_atom_in_ranges_from_the_fermi_level": {"−1.5 to 0 eV": 0.33, "−0.3 to 0 eV": 0.31, "0 to 0.3 eV": 0.3, "0 to 1.5 eV": 0.29}, "shares_at_the_fermi_level_percent": {"Ga 4p": 50, "In 5p": 15, "Ga 4s": 14, "Cu 3d": 10, "In 5s": 4, "the rest": 7}, "states_at_the_fermi_level_per_eV_per_atom_of_its_element": {"Cu 3d": 0.084, "In 5s": 0.065, "In 5p": 0.26, "Ga 4s": 0.082, "Ga 4p": 0.29}}, "ground_state": {"method": "r²SCAN", "program": "our DFT code", "energy_above_hull_meV_per_atom": 33, "magnetic_order": "none"}, "notes_on_the_results": {"notes": ["Within 1.5 eV of the Fermi level the density of states, per eV and atom and averaged over about 0.1 eV, is highest (0.39) at the lower end of that range. Within 1.5 eV of the Fermi level it is lowest (0.26) at the upper end of that range."]}, "run_times": {"this_property": ["Our DFT code, r²SCAN single point with density of states (6 atoms, 486 k-points, 2,816-point k-mesh for the density of states): 49 s on 4 vCPUs (AMD EPYC)."]}}